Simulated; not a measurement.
{"formula": "Ba4Bi2O", "space_group": "I4mm", "property": "phonon spectrum", "method": {"name": "harmonic phonons by finite displacements in r²SCAN+rVV10", "program": "The DFT code for the forces and phonopy 4.13 for the interpolation, with our own scripts for the force constants and sums", "known_error": "In our tests of r²SCAN on insulators without moments, the highest optical frequency at Γ, without any longitudinal shift, was typically 1.3% from the measured one (91 crystals) and the entropy at 298 K 1.2% (62), with nine in ten within about 6 and 4%, but one soft polar mode was 30% too low."}, "notes": ["The force constants are from frozen waves at 4 distinct wavevectors, on a superlattice that is at least 10 Å across.", "The LO–TO splitting is from Born charges and ε∞ found by perturbation theory with r²SCAN.", "The optical frequencies at Γ are without the shift of the longitudinal modes.", "The sums over the modes are given whether or not the crystal survives to each temperature, and leave out anharmonicity and thermal expansion.", "An instability between the calculated wavevectors could be missed, as could a weak one to a uniform strain.", "The Debye temperature is that of a Debye spectrum with the same mean frequency, and can lie far from the usual one, which rests on the sound waves.", "The dispersion's lines are in the reciprocal axes of the conventional cell, and run from Γ up to the wave that doubles the primitive cell. A point with * is interpolated, which is least sure for the lowest branches, and can make a real mode imaginary. At ζ = 0 the longitudinal modes have their shift for that direction.", "Wavevectors q are in the reciprocal axes of the conventional cell.", "The vibrations are calculated without spin–orbit coupling, which can shift them with such heavy atoms.", "The remaining notes are on the crystal's structure and ground state.", "The ground state's two gaps alone don't show whether spin–orbit coupling has inverted the bands.", "Without spin–orbit coupling, the gap in r²SCAN+rVV10 of a compound of Pb, Bi or Po can be far wider than the real one, as it is in PbTe and Bi₂Te₃.", "With spin–orbit coupling a gap in r²SCAN+rVV10 is usually too narrow, unless the bands are inverted, so it needn't be nearer the real one than the gap without."], "values": {"has_imaginary_modes": false, "highest_frequency_cm-1": 335, "optical_frequencies_at_gamma_cm-1": [45, 45, 56, 56, 61, 66, 66, 69, 74, 74, 79, 92, 106, 108, 108, 202, 202, 217], "highest_longitudinal_frequency_at_gamma_cm-1": 244, "frequencies_at_zone_boundary_cm-1": {"q = (0, 0, 1)": [22, 22, 37, 37, 44, 58, 61, 61, 61, 65, 65, 71, 71, 81, 103, 108, 108, 114, 202, 202, 238], "q = (1/2, 1/2, 0)": [43, 46, 50, 50, 53, 54, 54, 60, 61, 62, 68, 74, 80, 89, 90, 92, 120, 157, 193, 330, 331], "q = (1/2, 0, 1/2)": [44, 48, 48, 51, 52, 59, 60, 61, 67, 69, 75, 85, 86, 93, 94, 99, 104, 128, 195, 216, 335]}, "dispersion_cm-1": {"(ζ, 0, 0)": {"ζ = 0": [0, 0, 0, 45, 45, 56, 57, 61, 66, 69, 74, 74, 79, 84, 92, 106, 108, 113, 201, 217, 243], "ζ = 1/4*": [27, 30, 46, 50, 50, 54, 57, 60, 68, 70, 72, 78, 83, 90, 97, 103, 104, 121, 206, 209, 293], "ζ = 1/2*": [45, 48, 48, 51, 52, 59, 60, 62, 66, 70, 75, 85, 88, 92, 93, 99, 104, 128, 195, 216, 335], "ζ = 3/4*": [35, 36, 41, 45, 53, 59, 60, 64, 65, 68, 69, 72, 80, 91, 100, 104, 105, 120, 209, 211, 283], "ζ = 1": [22, 22, 37, 37, 44, 58, 61, 61, 61, 65, 65, 71, 71, 81, 103, 108, 108, 114, 202, 202, 238]}, "(ζ, ζ, 0)": {"ζ = 0": [0, 0, 0, 45, 45, 56, 57, 61, 66, 69, 74, 74, 79, 84, 92, 106, 108, 113, 201, 217, 243], "ζ = 1/8*": [19, 20, 36, 48, 48, 56, 58, 59, 67, 68, 72, 79, 79, 88, 95, 104, 104, 119, 211, 223, 259], "ζ = 1/4*": [35, 35, 51, 53, 54, 56, 57, 61, 64, 68, 69, 81, 85, 89, 91, 100, 107, 135, 200, 271, 292], "ζ = 3/8*": [44, 44, 50, 51, 53, 55, 58, 61, 64, 65, 71, 71, 81, 88, 91, 95, 116, 151, 194, 314, 321], "ζ = 1/2": [43, 46, 50, 50, 53, 54, 54, 60, 61, 62, 68, 74, 80, 89, 90, 92, 120, 157, 193, 330, 331]}, "(0, 0, ζ)": {"ζ = 0": [0, 0, 0, 45, 45, 56, 56, 61, 66, 66, 71, 74, 74, 83, 105, 108, 108, 113, 201, 201, 244], "ζ = 1/4*": [7, 7, 13, 44, 44, 57, 57, 61, 66, 66, 71, 74, 74, 81, 105, 108, 108, 113, 202, 202, 243], "ζ = 1/2*": [14, 14, 26, 41, 41, 59, 59, 61, 66, 66, 69, 73, 73, 79, 105, 108, 108, 113, 202, 202, 241], "ζ = 3/4*": [19, 19, 38, 39, 39, 60, 60, 61, 63, 65, 65, 72, 72, 80, 103, 108, 108, 114, 202, 202, 239], "ζ = 1": [22, 22, 37, 37, 44, 58, 61, 61, 61, 65, 65, 71, 71, 81, 103, 108, 108, 114, 202, 202, 238]}}, "density_of_states": {"bin_width_cm-1": 20, "percent_of_modes": [0, 5, 28, 24, 17, 7, 3, 1, 0, 3, 3, 1, 1, 1, 1, 2, 2]}, "mean_frequency_cm-1": 97, "mean_frequency_by_element_cm-1": {"Ba": 77, "Bi": 63, "O": 246}, "debye_temperature_of_the_mean_frequency_K": 187, "widest_gap_cm-1": 36, "branch_groups": [{"branches": 18, "range_cm-1": [0, 157], "kinetic_energy_percent": {"Ba": 66, "Bi": 33}}, {"branches": 3, "range_cm-1": [193, 335], "kinetic_energy_percent": {"O": 96}}], "zero_point_energy_meV_per_atom": 18.1, "vibrational_free_energy_meV_per_atom": {"50 K": 16, "100 K": 7, "200 K": -26, "298 K": -71, "600 K": -254, "1000 K": -556}, "vibrational_entropy_J_per_K_mol_atoms": {"50 K": 11.0, "100 K": 23.7, "200 K": 39.2, "298 K": 48.8, "600 K": 65.9, "1000 K": 78.6}, "isochoric_heat_capacity_J_per_K_mol_atoms": {"50 K": 15.3, "100 K": 20.8, "200 K": 23.6, "298 K": 24.3, "600 K": 24.8, "1000 K": 24.9}, "isochoric_specific_heat_at_298_K_J_per_g_K": 0.173, "mean_on_site_force_constant_N_per_m": {"Ba": 56, "Bi": 53, "O": 61}, "rms_displacement_along_one_axis_at_298_K_Å": {"Ba": 0.12, "Bi": 0.111, "O": 0.121}, "rms_displacement_along_one_axis_at_0_K_Å": {"Ba": 0.043, "Bi": 0.038, "O": 0.07}, "rms_displacement_by_axis_at_298_K_Å": {"Ba": {"c": 0.123, "perpendicular to c": 0.119}, "Bi": {"c": 0.105, "perpendicular to c": 0.114}, "O": {"c": 0.15, "perpendicular to c": 0.104}}}, "structure": {"cell": {"a": 5.26, "c": 18.766}, "sites": [["Ba", "2a", 0, 0, 0], ["Ba", "2a", 0, 0, 0.3436], ["Ba", "4b", 0, 0.5, 0.1632], ["Bi", "2a", 0, 0, 0.5276], ["Bi", "2a", 0, 0, 0.8023], ["O", "2a", 0, 0, 0.144]], "relaxed_in": "r²SCAN+rVV10", "starting_structure": "a calculated one from the Materials Project"}, "ground_state": {"method": "r²SCAN+rVV10", "program": "dft", "energy_above_hull_meV_per_atom": 0, "magnetic_order": "none"}, "notes_on_the_results": {"notes": ["The zone's boundary is listed only where a wave doubles the cell. The softest mode there has 50% of its kinetic energy on Ba and 48% on Bi, and moves the atoms mostly perpendicular to c."]}, "run_times": {"this_property": ["r²SCAN+rVV10 single point (7 atoms, 256 k-points): 29 s on 4 vCPUs (AMD EPYC).", "r²SCAN+rVV10 single point, 39 runs: from 15 s (7 atoms, 256 k-points) to 72 s (14 atoms, 128 k-points) on 16 vCPUs, summing to 20 min.", "r²SCAN DFPT permittivity and Born charges with their ground state (7 atoms, 100 k-points, 600-point k-mesh for the density and further k-points of its own for the field's response): 94 s on 4 vCPUs (AMD EPYC 9R45).", "phonopy, phonon spectrum and thermal properties from given force constants (7 atoms): 2 s on 4 vCPUs (Intel Xeon).", "phonopy, phonon density of states from given force constants (7 atoms): 2 s on 4 vCPUs (Intel Xeon).", "phonopy, phonon dispersion from given force constants (7 atoms): 1 s on 4 vCPUs (Intel Xeon).", "Together these used 5.4 vCPU-hours."]}}